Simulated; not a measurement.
{"formula": "Ca2Ag2Au3", "space_group": "C2/m", "property": "orbital make-up of the electronic states", "method": {"name": "r²SCAN, with Löwdin's projections of the states", "program": "our DFT code", "known_error": "In our tests on 61 crystals, our DFT code and VASP agreed within 0.05 eV on a centre and 1 point on a share nine times in ten, but another choice of orbitals often changes a share by 10 to 60% of itself, and typically moves a centre by 0.1 eV, or by 0.3 for an early metal's d and 0.7 for a metal's p."}, "notes": ["Our DFT code projects the states on free atoms' orbitals, made orthogonal by Löwdin's method, and our own script averages over energy, so counts and shares are approximate.", "A shell's centre is the mean energy of the middle 80% of its filled states, over all its element's atoms, and its marks are the means around their 10% and 90% points. Its count includes its share of the bonds, so a formally empty shell has one too.", "Energies are from the Fermi level, and states are counted down to −12 eV. A shell may have gaps between its marks, so its centre is a mean and needn't be a level. Weight in a distant band can pull a mark far out, and the centre too.", "Densities of states are of both spins, and are converged to about 5%, except beside narrow peaks and in dips. Those at the Fermi level are averaged over about 0.1 eV, so beside a steep edge they take in its tail.", "The empty d shell of Ca is projected on for the shares, and not for the counts.", "The d shell of Ca is wide enough to take in part of the neighbours' states, so its weight at the Fermi level can be too high.", "These states are calculated without spin–orbit coupling, which would split Au 5d."], "caution": "Some of these results are doubtful; see the notes after them.", "values": {"filled_shells": {"Ag 4d": {"electrons_per_atom": 9.9, "centre_eV": -4.75, "lower_mark_eV": -5.8, "upper_mark_eV": -3.5}, "Au 5d": {"electrons_per_atom": 9.8, "centre_eV": -4.58, "lower_mark_eV": -5.9, "upper_mark_eV": -3.2}}, "states_at_the_fermi_level_per_eV_per_atom": 0.29, "mean_states_per_eV_per_atom_in_ranges_from_the_fermi_level": {"−1.5 to 0 eV": 0.29, "−0.3 to 0 eV": 0.3, "0 to 0.3 eV": 0.31, "0 to 1.5 eV": 0.43}, "shares_at_the_fermi_level_percent": {"Ca 3d": 28, "Au 5d": 7, "Ag 4d": 3, "the rest": 63}, "states_at_the_fermi_level_per_eV_per_atom_of_its_element": {"Ca 3d": 0.28, "Ag 4d": 0.029, "Au 5d": 0.047}}, "structure": {"cell": {"a": 10.104, "b": 4.439, "c": 7.108, "beta": 108.58}, "sites": [["Ca", "4i", 0.3647, 0, 0.2237], ["Ag", "4i", 0.1158, 0, 0.4331], ["Au", "2a", 0, 0, 0], ["Au", "4i", 0.3406, 0, 0.787]], "relaxed_in": "r²SCAN", "starting_structure": "a calculated one from the Alexandria database"}, "ground_state": {"method": "r²SCAN", "program": "our DFT code", "energy_above_hull_meV_per_atom": 36, "magnetic_order": "none"}, "notes_on_the_results": {"notes": ["Within 1.5 eV of the Fermi level the density of states, per eV and atom and averaged over about 0.1 eV, is highest (0.52) at +1.25 eV. Within 1.5 eV of the Fermi level it is lowest (0.27) at −1.30 eV.", "The rest of the states lies in shells that aren't named, such as most elements' outer s, or in no orbital, as between the atoms. At the Fermi level it is so large that the named shells are a poor description. Most metals' empty p shells aren't projected on, so their neighbours' counts and shares take in part of that weight."]}, "run_times": {"this_property": ["Our DFT code, r²SCAN single point with density of states, 2 runs (7 atoms, 486 k-points, 2,560-point k-mesh for the density of states): 36 to 37 s each on 16 vCPUs (AMD EPYC).", "Of these, the runs added for the analysis of the shells (methods run: r²SCAN) used 9.9 vCPU-minutes.", "Of these, the runs added for the analysis of the Fermi level (methods run: r²SCAN) used 9.6 vCPU-minutes.", "A calculation may also rest on runs that weren't added for it."]}}